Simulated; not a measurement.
{"material": "amorphous As₃₁Ge₁₄Te₅₅", "family": "selector and phase-change alloys", "design": {"base": "Te", "second": "As", "second_percent": 31, "third": "Ge", "third_percent": 14, "fourth": null, "fourth_percent": 0}, "nominal_atomic_percent": {"As": 31.0, "Ge": 14.0, "Te": 55.0}, "method": "One cell of this glass, which learned potentials quenched from the melt and DFT then relaxed. One cell's values scatter about the glass's. The melts were cooled under a load, which was chosen to bring six trial glasses near their measured densities. So fast a quench leaves more disorder than a real glass has, and the composition may really crystallise or unmix. VASP then calculated the cells in r²SCAN+rVV10 at one k-point, without spin. A cell counts as relaxed if no force is over 0.15 eV/Å. A learned potential proposes how the ions follow a strain or a field, and directions in which it slides are pinned. That can leave one cell's modulus a fifth too high. The moduli are Voigt's averages, an upper bound. Neighbours are counted within 0.4 Å of the sum of their covalent radii but not across four-membered rings, and their means are over the atoms. The mean bond length averages each kind of bond's median. The formation energy is from the elements' crystals and molecules, whose runs had their own cutoff and k-meshes, with no correction. The electrons' responses are plain r²SCAN's. The spectrum is of independent electrons on a finer mesh, with the empty bands raised by HSE06's shift. Tauc's line is fitted where α is 100,000 to 400,000 per cm. The index is at 1550 nm, from that spectrum alone. The index leaves out the defects' absorption, below the Tauc gap or under 0.25 eV in r²SCAN. A nearly gapless cell's index can be a fifth from the others'.", "check_against_measurements": {"summary": "Against measurements on chalcogenide films and glasses, this method's mean error, and its root-mean-square error in a change, were: density 3% low and 4% (32 cases, and 1 with no value); Young's modulus 14% low and 20% (32 cases); index 7% high and 11% (18 cases); dielectric constant κ 4% high and 24% (8 cases, and 2 with no value); Tauc gap 22% low and 29% (27 cases). Over amorphous materials of all sorts, they were 1% high and 2% for 50 bond lengths, and 1% high and 13% for 53 coordination numbers. Between like materials the Tauc gap did no better than predicting no change. There were too few cases to judge dielectric constant κ. No formation energy or thermal conductivity was compared.", "properties": {"density": {"bar": "met", "least_change_taken_as_resolved": "10%"}, "Young's modulus": {"bar": "missed, with an error in a change of 20%, against a bar of 13% and 44% for predicting no change", "least_change_taken_as_resolved": "22%"}, "refractive index": {"bar": "missed, with an error in a change of 11%, against a bar of 3.5% and 22% for predicting no change", "least_change_taken_as_resolved": "13%"}, "mean bond length": {"bar": "missed, with an error in a change of 2.7% among films, against a bar of 2% and 22% for predicting no change", "least_change_taken_as_resolved": "4%"}, "mean coordination number": {"bar": "missed, with an error in a change of 13% (15% among films), against a bar of 10% and 69% for predicting no change", "least_change_taken_as_resolved": "17%"}}, "failed": {"Tauc gap, between like materials": "an error in a change of 29%, against a bar of 9% and 24% for predicting no change"}}, "atoms_in_the_cell": {"As": 30, "Ge": 14, "Te": 54}, "density_g_per_cm3": 5.299, "youngs_modulus_gpa": 22.42, "mean_coordination": 2.653, "mean_bond_length_angstrom": 2.639, "formation_energy_ev_per_atom": 0.094, "refractive_index": 4.453, "tauc_gap_ev": 0.619, "bulk_modulus_gpa": 17.237, "shear_modulus_gpa": 8.736, "hse06_gap_between_levels_at_gamma_ev": 0.77, "failures": ["It gave no response to a field. The electrons didn't reach self-consistency."], "structure_from_the_learned_potential": {"cubic_cell_side_angstrom": 14.533, "positions_angstrom": {"As": [[8.753, 2.491, 12.552], [11.381, 9.349, 11.84], [2.568, 11.461, 2.011], [12.978, 7.516, 9.586], [4.381, 7.017, 1.238], [5.782, 5.273, 11.547], [8.183, 3.84, 7.468], [4.181, 10.346, 8.506], [4.612, 6.722, 8.751], [6.503, 2.003, 13.447], [6.254, 5.426, 0.863], [9.112, 9.583, 3.776], [5.228, 4.089, 13.623], [10.32, 1.85, 1.088], [3.976, 7.989, 13.5], [1.094, 8.32, 7.133], [12.773, 2.079, 1.373], [12.357, 2.888, 3.712], [9.527, 10.109, 10.36], [2.403, 5.587, 0.811], [12.849, 14.193, 1.946], [10.406, 10.437, 13.85], [0.956, 10.177, 10.662], [4.952, 12.133, 2.319], [1.898, 13.041, 3.794], [4.353, 14.457, 8.774], [13.217, 13.336, 14.167], [2.828, 5.854, 12.916], [9.922, 2.451, 3.476], [9.932, 12.477, 9.746]], "Ge": [[1.842, 2.144, 9.469], [3.065, 3.139, 1.128], [0.333, 7.414, 0.814], [13.636, 5.175, 9.229], [2.107, 4.808, 6.774], [13.888, 4.787, 12.995], [3.339, 1.3, 12.412], [12.44, 9.94, 2.643], [1.713, 10.38, 8.332], [13.364, 13.011, 8.597], [4.019, 0.713, 0.424], [0.723, 0.019, 2.263], [13.921, 2.055, 6.934], [1.061, 9.055, 4.788]], "Te": [[1.59, 4.769, 9.825], [13.461, 11.829, 10.937], [4.768, 4.573, 7.329], [9.869, 7.134, 11.938], [12.852, 0.671, 5.037], [3.382, 9.62, 3.814], [4.438, 2.603, 10.374], [11.155, 12.229, 7.41], [13.959, 11.049, 4.462], [2.042, 2.016, 6.737], [5.323, 12.738, 14.317], [7.955, 13.608, 0.024], [0.211, 6.793, 3.739], [9.684, 5.642, 5.843], [10.099, 2.402, 8.382], [9.128, 4.938, 3.166], [7.384, 10.885, 5.289], [2.871, 5.689, 4.267], [1.042, 12.685, 7.28], [8.085, 4.27, 10.781], [10.458, 11.633, 2.886], [4.506, 12.428, 6.95], [2.285, 13.968, 10.646], [6.46, 14.161, 10.246], [13.281, 1.034, 9.261], [7.084, 2.082, 5.924], [4.142, 14.448, 3.355], [1.787, 13.765, 0.008], [3.016, 11.416, 11.698], [0.51, 7.084, 12.406], [12.933, 1.001, 12.762], [6.408, 7.721, 12.464], [6.955, 1.517, 1.463], [8.171, 11.005, 12.433], [9.864, 4.086, 14.316], [1.045, 2.659, 13.316], [13.001, 8.606, 7.235], [5.296, 3.802, 2.713], [13.545, 9.91, 0.331], [9.766, 8.065, 0.425], [11.84, 7.597, 3.504], [4.286, 8.412, 6.68], [9.14, 0.269, 6.428], [13.202, 4.557, 6.72], [12.853, 5.598, 0.739], [7.509, 9.009, 1.709], [7.371, 7.396, 6.045], [12.219, 4.032, 11.102], [10.831, 13.565, 13.034], [7.147, 7.522, 8.846], [7.797, 13.408, 4.246], [7.528, 12.109, 8.696], [1.373, 2.442, 3.092], [10.478, 6.924, 9.131]]}}, "structure_relaxed_by_dft": {"cubic_cell_side_angstrom": 14.708, "positions_angstrom": {"As": [[8.932, 2.644, 12.702], [11.598, 9.45, 12.083], [2.539, 11.609, 2.069], [13.192, 7.657, 9.672], [4.359, 6.99, 1.306], [5.843, 5.374, 11.762], [8.099, 3.519, 7.646], [4.268, 10.585, 8.609], [4.715, 7.015, 8.873], [6.664, 2.049, 13.491], [6.224, 5.369, 0.953], [9.321, 9.638, 3.908], [5.266, 4.063, 13.789], [10.419, 1.887, 1.082], [4.006, 8.058, 13.774], [1.247, 8.435, 7.191], [12.876, 2.114, 1.488], [12.354, 2.874, 3.814], [9.669, 10.411, 10.789], [2.382, 5.591, 0.763], [12.997, 14.39, 1.969], [10.712, 10.351, 14.219], [1.003, 10.393, 10.745], [4.977, 12.27, 2.247], [1.977, 13.278, 3.832], [4.48, 0.028, 8.762], [13.386, 13.587, 14.349], [2.872, 5.948, 13.055], [9.924, 2.334, 3.502], [9.955, 12.788, 10.05]], "Ge": [[1.964, 2.315, 9.531], [2.907, 3.07, 1.066], [0.372, 7.517, 0.734], [13.781, 5.277, 9.273], [2.318, 4.93, 6.695], [14.078, 4.863, 13.012], [3.429, 1.367, 12.436], [12.617, 10.064, 2.751], [1.781, 10.559, 8.375], [13.5, 13.174, 8.676], [4.055, 0.749, 0.385], [0.72, 0.029, 2.28], [14.158, 2.115, 7.016], [1.108, 9.144, 4.813]], "Te": [[1.59, 4.958, 9.789], [13.743, 12.061, 11.053], [4.891, 4.803, 7.532], [10.036, 7.285, 12.044], [12.969, 0.732, 5.21], [3.397, 9.693, 3.752], [4.542, 2.721, 10.429], [11.183, 12.395, 7.67], [14.189, 11.171, 4.509], [2.144, 2.156, 6.755], [5.339, 12.624, 14.394], [7.99, 13.563, 14.516], [0.152, 6.962, 3.646], [9.681, 5.519, 5.964], [9.949, 2.016, 8.491], [9.212, 4.864, 3.271], [7.557, 10.92, 5.388], [3.241, 5.704, 4.168], [0.991, 12.838, 7.326], [8.199, 4.46, 11.001], [10.591, 11.744, 3.001], [4.629, 12.661, 7.035], [2.393, 14.227, 10.547], [6.465, 14.498, 10.446], [13.525, 1.044, 9.306], [6.993, 1.887, 5.967], [4.195, 14.656, 3.178], [1.765, 14.065, 14.687], [3.056, 11.717, 11.731], [0.584, 7.162, 12.431], [12.862, 1.064, 12.964], [6.415, 7.816, 12.719], [7.059, 1.456, 1.282], [8.27, 10.945, 12.964], [10.014, 4.149, 14.551], [1.064, 2.764, 13.393], [13.332, 8.867, 7.377], [5.065, 3.854, 2.822], [13.633, 10.007, 0.382], [9.92, 8.035, 0.561], [12.106, 7.691, 3.668], [4.419, 8.664, 6.773], [9.058, 0.054, 6.39], [13.22, 4.536, 6.829], [13.052, 5.694, 0.581], [7.712, 9.007, 1.873], [7.568, 7.402, 6.16], [12.362, 4.098, 11.14], [10.984, 13.641, 13.186], [7.303, 7.646, 8.923], [7.769, 13.343, 4.109], [7.526, 12.2, 9.315], [1.239, 2.479, 3.067], [10.627, 7.248, 9.288]]}}, "run_times": ["melt and quench on a learned NEP in LAMMPS, and an anneal on PET-MAD-S 1.6, 6 runs (98 to 102 atoms): 665 to 1,514 s each on 4 vCPUs (AMD EPYC, Intel Xeon).", "r²SCAN+rVV10 relaxation in VASP, 6 runs (98 to 102 atoms): 421 to 1,213 s each on 16 vCPUs (AMD EPYC, Intel Xeon).", "r²SCAN response to a field in VASP, 3 runs (98 to 102 atoms): 3,297 to 4,576 s each on 16 vCPUs (AMD EPYC, Intel Xeon).", "r²SCAN+rVV10 force constants in VASP, 3 runs (98 to 102 atoms): 560 to 1,035 s each on 16 vCPUs (AMD EPYC, Intel Xeon).", "r²SCAN+rVV10 elastic constants in VASP, 6 runs (98 to 102 atoms): 916 to 1,755 s each on 16 vCPUs (AMD EPYC, Intel Xeon).", "HSE06 levels in VASP, 4 runs (98 to 102 atoms): 194 to 280 s each on 16 vCPUs (AMD EPYC).", "r²SCAN optical spectrum in VASP, 4 runs (98 to 102 atoms): 483 to 870 s each on 16 vCPUs (AMD EPYC, Intel Xeon).", "r²SCAN response to a field in VASP, with no result: 10,605 s on 16 vCPUs (AMD EPYC)."]}